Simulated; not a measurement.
{"material": "amorphous C₃₆Si₂₉H₂₆N₉ at 1.934 g/cm³", "family": "covalent amorphous films", "design": {"base": "C", "second": "Si", "second_percent": 29, "third": "N", "third_percent": 9, "fourth": "H", "fourth_percent": 26, "packing": 77}, "nominal_atomic_percent": {"C": 36.0, "H": 26.0, "N": 9.0, "Si": 29.0}, "method": "One cell of this glass, which learned potentials quenched from the melt and DFT then relaxed. One cell's values scatter about the glass's. Springs hindered gas molecules from forming while it was hot, and where there is Si they also hinder any O from bonding to C or H. The density is an input. So fast a quench leaves far more dangling bonds than a real film has, and the composition may really crystallise or unmix. VASP then calculated the cells in r²SCAN+rVV10 at one k-point, without spin. A cell counts as relaxed if no force is over 0.15 eV/Å. A learned potential proposes how the ions follow a strain or a field, and directions in which it slides are pinned. That can leave one cell's modulus a fifth too high. The moduli are Voigt's averages, an upper bound. Neighbours are counted within 0.4 Å of the sum of their covalent radii but not across four-membered rings, and their means are over the atoms other than hydrogen. The mean bond length averages each kind of bond's median, and leaves out bonds to hydrogen. The formation energy is from the elements' crystals and molecules, whose runs had their own cutoff and k-meshes, with no correction. The electrons' responses are plain r²SCAN's. The spectrum is of independent electrons on a finer mesh, with the empty bands raised by HSE06's shift. The index is at 633 nm, from ε∞ in a finite field, with that spectrum's dispersion. A defect's absorption can pull a cell's index below √ε∞.", "check_against_measurements": {"summary": "Against measurements on deposited films, at their measured densities, this method's mean error, and its root-mean-square error in a change, were: Young's modulus 15% high and 31% (9 cases, and 4 with no value); index 31% high and 76% (10 cases, and 7 with no value); dielectric constant κ 4% low and 23% (13 cases, and 1 with no value). Over amorphous materials of all sorts, they were 1% high and 2% for 50 bond lengths, and 1% high and 13% for 53 coordination numbers. The index did no better than predicting no change. No formation energy or thermal conductivity was compared.", "properties": {"Young's modulus": {"bar": "missed, with an error in a change of 31%, against a bar of 22% and 143% for predicting no change", "least_change_taken_as_resolved": "37%"}, "dielectric constant κ": {"bar": "missed, with an error in a change of 23%, against a bar of 15% and 40% for predicting no change", "least_change_taken_as_resolved": "27%"}, "mean bond length": {"bar": "missed, with an error in a change of 2.7% among films, against a bar of 2% and 22% for predicting no change", "least_change_taken_as_resolved": "4%"}, "mean coordination number": {"bar": "missed, with an error in a change of 13% (15% among films), against a bar of 10% and 69% for predicting no change", "least_change_taken_as_resolved": "17%"}}, "failed": {"refractive index": "an error in a change of 76%, against a bar of 3.5% and 18% for predicting no change"}}, "atoms_in_the_cell": {"C": 43, "H": 31, "N": 11, "Si": 35}, "density_g_per_cm3": 1.934, "youngs_modulus_gpa": 104.097, "mean_coordination": 3.809, "mean_bond_length_angstrom": 1.838, "formation_energy_ev_per_atom": 0.026, "pressure_gpa": -3.291, "bulk_modulus_gpa": 56.732, "shear_modulus_gpa": 43.585, "failures": [], "structure_from_the_learned_potential": {"cubic_cell_side_angstrom": 11.31, "positions_angstrom": {"C": [[1.878, 4.054, 0.377], [11.076, 3.412, 2.98], [4.875, 4.172, 7.704], [4.905, 7.466, 3.984], [8.716, 9.669, 2.368], [4.089, 1.655, 8.739], [3.636, 9.785, 2.607], [7.604, 2.183, 10.466], [1.897, 11.219, 10.211], [7.798, 11.195, 8.577], [6.779, 5.415, 5.453], [9.413, 6.951, 6.84], [2.064, 1.179, 11.13], [10.57, 4.445, 7.947], [9.968, 10.124, 4.867], [4.528, 10.286, 9.955], [3.303, 0.416, 8.34], [5.753, 4.365, 8.993], [3.547, 1.693, 0.03], [3.984, 1.754, 5.603], [0.944, 0.918, 4.49], [10.962, 7.14, 2.832], [3.147, 10.65, 9.43], [8.378, 2.612, 9.271], [6.033, 11.253, 3.39], [6.391, 10.034, 4.056], [3.636, 4.864, 4.922], [9.627, 4.741, 10.992], [0.155, 6.386, 1.517], [6.138, 0.241, 2.053], [8.167, 3.654, 1.98], [9.847, 1.636, 6.584], [6.863, 2.211, 6.662], [8.088, 7.541, 4.094], [4.634, 1.593, 10.166], [5.365, 3.847, 0.744], [5.861, 5.44, 2.5], [6.0, 5.284, 0.95], [5.295, 0.2, 10.526], [8.648, 6.916, 0.997], [0.817, 4.404, 3.604], [10.311, 3.332, 11.086], [5.864, 2.901, 3.989]], "H": [[3.054, 6.024, 2.337], [1.382, 11.302, 4.098], [5.591, 6.084, 0.327], [1.761, 0.877, 0.823], [4.695, 6.736, 6.791], [10.646, 7.32, 10.298], [1.318, 10.461, 10.735], [4.458, 9.496, 10.709], [2.752, 9.378, 3.135], [7.042, 10.674, 7.981], [8.806, 6.847, 7.744], [0.672, 11.029, 1.845], [3.656, 11.277, 7.415], [2.04, 4.978, 11.116], [0.486, 6.93, 8.147], [5.425, 5.286, 9.486], [5.057, 9.842, 9.102], [2.753, 9.75, 8.937], [3.376, 2.496, 8.783], [9.115, 1.12, 1.078], [4.565, 7.865, 4.94], [0.33, 7.98, 3.009], [9.564, 8.023, 6.692], [1.087, 6.847, 1.171], [7.917, 7.54, 0.481], [6.79, 4.541, 8.693], [10.482, 9.168, 5.025], [3.822, 4.289, 7.993], [2.37, 2.521, 2.872], [5.595, 8.535, 0.671], [8.679, 10.546, 8.59]], "N": [[9.453, 1.15, 3.62], [11.137, 0.205, 2.122], [3.412, 10.682, 1.735], [1.408, 3.106, 6.289], [6.143, 8.856, 1.461], [3.322, 2.847, 2.726], [0.762, 2.232, 8.874], [7.142, 1.108, 5.599], [9.504, 5.197, 4.454], [1.054, 0.284, 6.908], [0.669, 5.881, 5.756]], "Si": [[5.32, 8.973, 3.008], [4.125, 5.914, 3.359], [9.147, 7.785, 2.54], [0.011, 2.942, 7.409], [1.485, 0.699, 8.532], [9.265, 3.794, 3.49], [8.072, 9.403, 4.221], [8.307, 1.556, 7.801], [10.22, 6.452, 0.109], [8.739, 1.761, 5.054], [11.116, 5.833, 4.231], [11.157, 1.582, 3.197], [7.285, 10.231, 1.237], [7.029, 3.589, 5.276], [1.705, 4.52, 5.271], [4.992, 2.366, 7.202], [5.009, 5.384, 6.273], [8.485, 6.262, 5.385], [11.02, 6.032, 7.242], [7.159, 0.24, 10.361], [4.624, 0.407, 0.964], [6.515, 6.536, 3.867], [0.722, 4.584, 1.785], [10.95, 0.271, 5.836], [8.841, 2.47, 0.595], [3.54, 3.267, 1.011], [9.555, 3.974, 9.315], [5.867, 3.031, 10.43], [4.083, 3.165, 4.27], [5.661, 1.2, 4.652], [2.021, 1.49, 5.852], [9.887, 10.817, 3.094], [6.339, 3.625, 2.401], [8.049, 5.154, 0.827], [0.832, 2.721, 10.615]]}}, "structure_relaxed_by_dft": {"cubic_cell_side_angstrom": 11.31, "positions_angstrom": {"C": [[1.856, 4.039, 0.381], [11.097, 3.445, 2.941], [4.869, 4.2, 7.705], [4.909, 7.462, 3.954], [8.685, 9.692, 2.37], [4.076, 1.657, 8.742], [3.618, 9.724, 2.539], [7.577, 2.174, 10.483], [1.879, 11.214, 10.206], [7.879, 11.172, 8.648], [6.793, 5.428, 5.456], [9.448, 6.999, 6.831], [2.048, 1.175, 11.121], [10.525, 4.477, 7.892], [9.974, 10.15, 4.869], [4.509, 10.269, 9.935], [3.293, 0.425, 8.334], [5.758, 4.367, 8.994], [3.52, 1.684, 0.033], [3.992, 1.779, 5.636], [0.957, 0.945, 4.499], [10.968, 7.178, 2.819], [3.127, 10.65, 9.415], [8.474, 2.606, 9.362], [6.019, 11.294, 3.431], [6.326, 10.01, 4.022], [3.641, 4.88, 4.929], [9.553, 4.724, 10.983], [0.161, 6.403, 1.514], [6.077, 0.208, 2.056], [8.155, 3.662, 1.993], [9.877, 1.653, 6.608], [6.891, 2.229, 6.741], [8.091, 7.552, 4.094], [4.616, 1.573, 10.172], [5.356, 3.828, 0.753], [5.853, 5.427, 2.503], [5.991, 5.267, 0.943], [5.268, 0.175, 10.515], [8.656, 6.912, 1.007], [0.86, 4.425, 3.604], [10.208, 3.295, 11.019], [5.888, 2.922, 4.047]], "H": [[3.03, 6.005, 2.336], [1.371, 0.012, 4.09], [5.568, 6.061, 0.315], [1.725, 0.875, 0.81], [4.708, 6.781, 6.769], [10.641, 7.269, 10.263], [1.295, 10.45, 10.722], [4.447, 9.456, 10.672], [2.755, 9.279, 3.087], [7.171, 10.612, 8.023], [8.846, 6.908, 7.746], [0.645, 11.053, 1.858], [3.651, 11.283, 7.406], [2.068, 4.967, 11.134], [0.551, 6.923, 8.146], [5.48, 5.306, 9.493], [5.023, 9.846, 9.057], [2.727, 9.757, 8.912], [3.373, 2.514, 8.782], [9.06, 1.103, 1.134], [4.565, 7.906, 4.892], [0.335, 8.026, 2.993], [9.581, 8.074, 6.65], [1.082, 6.884, 1.15], [7.915, 7.524, 0.484], [6.802, 4.515, 8.677], [10.49, 9.184, 4.983], [3.81, 4.329, 7.987], [2.475, 2.276, 2.903], [5.697, 8.37, 0.576], [8.782, 10.548, 8.715]], "N": [[9.462, 1.207, 3.659], [11.111, 0.241, 2.124], [3.35, 10.658, 1.71], [1.414, 3.116, 6.306], [6.169, 8.77, 1.38], [3.344, 2.795, 2.755], [0.719, 2.237, 8.874], [7.161, 1.113, 5.679], [9.523, 5.213, 4.435], [1.063, 0.28, 6.906], [0.677, 5.884, 5.746]], "Si": [[5.319, 8.948, 2.911], [4.122, 5.912, 3.349], [9.142, 7.824, 2.547], [11.296, 2.944, 7.389], [1.46, 0.695, 8.532], [9.307, 3.832, 3.432], [8.012, 9.416, 4.219], [8.367, 1.514, 7.831], [10.216, 6.436, 0.11], [8.732, 1.793, 5.098], [11.138, 5.858, 4.214], [11.172, 1.614, 3.203], [7.228, 10.216, 1.243], [7.064, 3.597, 5.325], [1.732, 4.53, 5.279], [4.984, 2.389, 7.227], [5.016, 5.415, 6.27], [8.495, 6.284, 5.396], [11.043, 6.074, 7.228], [7.142, 0.216, 10.391], [4.589, 0.38, 0.962], [6.524, 6.544, 3.864], [0.788, 4.637, 1.805], [10.967, 0.262, 5.833], [8.763, 2.448, 0.635], [3.528, 3.244, 1.039], [9.498, 4.093, 9.258], [5.837, 3.013, 10.421], [4.097, 3.174, 4.301], [5.678, 1.212, 4.699], [2.045, 1.491, 5.875], [9.853, 10.849, 3.097], [6.319, 3.609, 2.43], [8.007, 5.164, 0.852], [0.825, 2.708, 10.596]]}}, "run_times": ["melt and quenches on learned NEPs in LAMMPS, and an anneal on PET-MAD-S 1.6, 6 runs (120 to 125 atoms): 3,847 to 4,624 s each on 4 vCPUs (Intel Xeon).", "r²SCAN+rVV10 relaxation in VASP, 6 runs (120 to 125 atoms): 338 to 1,102 s each on 16 vCPUs (AMD EPYC, Intel Xeon).", "r²SCAN response to a field in VASP, 2 runs (120 to 121 atoms): 1,361 to 1,588 s each on 16 vCPUs (AMD EPYC).", "r²SCAN response to a field in VASP (again, by damped steps, as the Born charges had missed their sum rule), 2 runs (120 to 121 atoms): 1,762 to 10,618 s each on 16 vCPUs (AMD EPYC, Intel Xeon).", "r²SCAN+rVV10 force constants in VASP, 2 runs (120 to 121 atoms): 735 to 749 s each on 16 vCPUs (AMD EPYC, Intel Xeon).", "r²SCAN+rVV10 elastic constants in VASP, 6 runs (120 to 125 atoms): 908 to 1,532 s each on 16 vCPUs (AMD EPYC, Intel Xeon).", "HSE06 levels in VASP, 4 runs (120 to 125 atoms): 110 to 1,088 s each on 16 vCPUs (AMD EPYC, Intel Xeon).", "r²SCAN optical spectrum in VASP, 4 runs (120 to 125 atoms): 469 to 959 s each on 16 vCPUs (AMD EPYC).", "r²SCAN response to a field in VASP, with no result, 2 runs: 86 to 92 s each on 16 vCPUs (AMD EPYC)."]}